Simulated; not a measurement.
{"formula": "Mn3Ni9Ga3Al", "space_group": "Pm-3m", "property": "Bader charges", "method": {"name": "r²SCAN, with Bader's analysis of the density", "program": "our DFT code", "known_error": "In our tests on over 100 crystals, our DFT code's and VASP's mean charges of an element differed by 0.01 e in the median, and by about 0.3 e at most, in perchlorates, where our DFT code's match a calculation with all the electrons."}, "notes": ["Sites are numbered by element in the order of the structure's list, and are given only where an element's atoms differ by 0.05 e or more.", "A Bader charge is not an oxidation state: in a salt it's usually smaller, and in an alloy it also counts how the atoms share the space.", "Our own script averages the atoms' charges, and gives any maximum of the density on a bond between two like atoms of a non-metal or metalloid to those atoms.", "Electrons between the atoms, as in an electride, count as an atom's unless the density has a maximum there.", "The remaining notes are on the crystal's structure and ground state.", "r²SCAN can give a metal moments that are too large, or that the real one lacks, and can choose the wrong order."], "values": {"mean_charges_e": {"Mn": 0.64, "Ni": -0.49, "Ga": 0.27, "Al": 1.72}, "charges_of_unlike_sites_e": {"Ni1": -0.07, "Ni2": -0.55}, "mean_basin_volumes_Å3": {"Mn": 10.6, "Ni": 12.7, "Ga": 11.9, "Al": 6.5}}, "structure": {"cell": {"a": 5.733}, "sites": [["Mn", "3c", 0, 0.5, 0.5], ["Ni", "1a", 0, 0, 0], ["Ni", "8g", 0.2465, 0.2465, 0.2465], ["Ga", "3d", 0.5, 0, 0], ["Al", "1b", 0.5, 0.5, 0.5]], "relaxed_in": "r²SCAN", "starting_structure": "a calculated one, made by putting other elements into a structure from the Materials Project or the Crystallography Open Database and relaxing it with the learned potential PET-OMat"}, "ground_state": {"method": "r²SCAN", "program": "our DFT code", "energy_above_hull_meV_per_atom": 30, "magnetic_order": "ferromagnetic"}, "run_times": {"this_property": ["Our DFT code, r²SCAN single point with Bader charges (16 atoms, 500 k-points, spin-polarised): 49 s on 16 vCPUs (Intel Xeon)."]}}